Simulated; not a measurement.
{"formula": "Hf4Rh5Ir", "space_group": "C2/m", "property": "electric field gradients and quadrupole couplings", "method": {"name": "r²SCAN", "program": "dft", "known_error": "These runs use's own PAW data, which differ from the ground state's."}, "notes": ["The gradients are for atoms at rest. Vzz is the tensor's principal value of largest size. A coupling is the size of eQVzz/h, for the isotope's tabulated quadrupole moment Q (Stone, IAEA, INDC(NDS)-0833, 2021). A site's number counts its element's sites in the structure's order.", "Spin–orbit coupling is left out, which can move the gradients at and beside Hf and Ir. In our tests it moved some heavy elements' by next to nothing, and Bi's in Bi₂Se₃ by over half."], "caution": "Some of these results are doubtful; see the notes after them.", "structure": {"cell": {"a": 14.717, "b": 4.264, "c": 5.587, "beta": 110.84}, "sites": [["Hf", "4i", 0.1968, 0, 0.6247], ["Hf", "4i", 0.4183, 0, 0.1601], ["Rh", "2a", 0, 0, 0], ["Rh", "4i", 0.2052, 0, 0.1197], ["Rh", "4i", 0.3859, 0, 0.6505], ["Ir", "2c", 0, 0, 0.5]], "relaxed_in": "r²SCAN", "starting_structure": "a calculated one from the Alexandria database"}, "values": {"sites": {"Hf1": {"Vzz_1e21_V_per_m2": 9.15, "asymmetry": 0.03, "isotope": "177Hf", "quadrupole_coupling_size_MHz": 745, "highest_NQR_line_MHz": 160}, "Hf2": {"Vzz_1e21_V_per_m2": 2.63, "asymmetry": 0.65, "isotope": "177Hf", "quadrupole_coupling_size_MHz": 215, "highest_NQR_line_MHz": 43.9}, "Rh1": {"Vzz_1e21_V_per_m2": 9.68, "asymmetry": 0.39}, "Rh2": {"Vzz_1e21_V_per_m2": -7.35, "asymmetry": 0.34}, "Rh3": {"Vzz_1e21_V_per_m2": 4.27, "asymmetry": 0.67}, "Ir": {"Vzz_1e21_V_per_m2": -21.9, "asymmetry": 0.97, "isotope": "191Ir", "quadrupole_coupling_size_MHz": 433, "highest_NQR_line_MHz": 248}}}, "ground_state": {"method": "r²SCAN", "program": "dft", "energy_above_hull_meV_per_atom": 12, "magnetic_order": "none"}, "notes_on_the_results": {"notes": ["By Löwdin's projections in the DFT code, Ir's d orbitals hold 8.03 electrons, and dxy + dx²−y² − (dxz + dyz)/2 − dz² is −0.02, with z along the axis of Vzz. These counts move charge from anions to cations, so they compare only between sites with like neighbours, and to about 0.03 electron. A positive imbalance makes Vzz more positive, but uneven p orbitals, which aren't counted, often outweigh it.", "The gradient at Ir is less sure than the known error says.", "At Hf1, Hf2, Rh1, Rh2 and Rh3, a coarser mesh of k-points may change the gradient by up to a quarter, or by 0.04 × 10²¹ V/m² where it is small.", "Where the asymmetry is near 1, Vzz's sign and axis say little."]}, "run_times": {"this_property": ["r²SCAN single point with electric field gradients (10 atoms, 2,560 k-points): 83 s on 16 vCPUs (Intel Xeon).", "r²SCAN single point with electric field gradients on a coarser k-mesh as a check (10 atoms, 1,125 k-points): 60 s on 16 vCPUs (Intel Xeon).", "r²SCAN single point (10 atoms, 576 k-points): 26 s on 16 vCPUs (AMD EPYC).", "Together these used 45 vCPU-minutes."]}}